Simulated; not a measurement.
{"series": "Core levels of the products of the adsorption of AlMe3 on β-Si₃N₄(0001)", "what_changes": "how the surface is ended", "about": "These values are gathered from the members' own records, and the series may have further members that aren't given here. A pair of members is compared in the methods that have both. The methods disagree on it if two put it in opposite orders, each by more than any stated margin, and it's otherwise too close to tell if one is within that margin. Signs are counted likewise. A percentage is null where the mean size is within the margin. Agreement between methods doesn't show that they're right.", "quantities": [{"quantity": "Al 2p3/2 binding energy from the clean face's vacuum level, in eV", "methods_and_checks": ["Plane-wave PAW DFT in VASP 6.6.1, as the difference of total energies with and without a core hole, corrected on a surface for the hole's periodic images. Each functional takes the same structure, which r²SCAN+rVV10 in our DFT code relaxed, mostly from a learned potential's proposal. Each element's binding energies are tied to one measured line, so the functionals' agreement on their size shows little, and it's their changes between members that test them. The runs have a frozen core, and on our test molecules r²SCAN's 2p shifts of Al, Si, P and S were on average 6 to 7% larger than all-electron PySCF's, by up to 0.6 eV, and some metals' were off by as large a share or more. A small shift whose initial- and final-state parts nearly cancel can be off by a larger one. A member with unlike atoms of an element gives the sort that its note names. Unless the quantity names an element, that atom can be of another element from one member to the next, as the one that binds comes first. Outside metals each face has its own zero, its vacuum level, so a change of binding energy between faces includes that of their potentials, and spectra wouldn't show it as it stands. Members can differ in their site and coverage, and their own records have the known errors."], "members": [{"member": "bare β-Si₃N₄(0001)", "note": "2p3/2 of Al, bonded to 3 N of the surface; its sort is unchecked against measurements", "r²SCAN": 80.32, "HSE06": 80.29, "PBEsol": 80.14}, {"member": "β-Si₃N₄(0001) with 6.0 F and 6.0 NH per nm²", "note": "2p3/2 of Al in C2H6Al, bonded to 2 C, and to F of the surface; its sort is unchecked against measurements", "r²SCAN": 79.76, "HSE06": 79.78, "PBEsol": 79.62}], "agreement": {"margin": 0.1, "all methods": {"on_each_member's_sign": {"agree": 2, "disagree": 0}, "on_each_pair's_order": {"agree": 1, "disagree": 0}}, "HSE06 against r²SCAN": {"on_each_member's_sign": {"agree": 2, "disagree": 0}, "on_each_pair's_order": {"agree": 1, "disagree": 0}, "mean_difference": -0.005, "mean_absolute_difference_as_percent_of_the_mean_size": 0.0, "mean_absolute_difference_in_changes_between_members_as_percent_of_their_mean_size": 8.9}, "PBEsol against r²SCAN": {"on_each_member's_sign": {"agree": 2, "disagree": 0}, "on_each_pair's_order": {"agree": 1, "disagree": 0}, "mean_difference": -0.16, "mean_absolute_difference_as_percent_of_the_mean_size": 0.2, "mean_absolute_difference_in_changes_between_members_as_percent_of_their_mean_size": 7.1}}}, {"quantity": "shift from free AlMe3's Al bonded to 3 C, in eV", "methods_and_checks": ["Plane-wave PAW DFT in VASP 6.6.1, as the difference of total energies with and without a core hole, corrected on a surface for the hole's periodic images. Each functional takes the same structure, which r²SCAN+rVV10 in our DFT code relaxed, mostly from a learned potential's proposal. Each element's binding energies are tied to one measured line, so the functionals' agreement on their size shows little, and it's their changes between members that test them. The runs have a frozen core, and on our test molecules r²SCAN's 2p shifts of Al, Si, P and S were on average 6 to 7% larger than all-electron PySCF's, by up to 0.6 eV, and some metals' were off by as large a share or more. A small shift whose initial- and final-state parts nearly cancel can be off by a larger one. A member with unlike atoms of an element gives the sort that its note names. Unless the quantity names an element, that atom can be of another element from one member to the next, as the one that binds comes first. Outside metals each face has its own zero, its vacuum level, so a change of binding energy between faces includes that of their potentials, and spectra wouldn't show it as it stands. Members can differ in their site and coverage, and their own records have the known errors."], "members": [{"member": "bare β-Si₃N₄(0001)", "note": "2p3/2 of Al, bonded to 3 N of the surface; counted from free AlMe3's Al bonded to 3 C; its sort is unchecked against measurements", "r²SCAN": 0.98, "HSE06": 0.99, "PBEsol": 0.83}, {"member": "β-Si₃N₄(0001) with 6.0 F and 6.0 NH per nm²", "note": "2p3/2 of Al in C2H6Al, bonded to 2 C, and to F of the surface; counted from free AlMe3's Al bonded to 3 C; its sort is unchecked against measurements", "r²SCAN": 0.42, "HSE06": 0.48, "PBEsol": 0.3}], "agreement": {"margin": 0.1, "all methods": {"on_each_member's_sign": {"agree": 2, "disagree": 0}, "on_each_pair's_order": {"agree": 1, "disagree": 0}}, "HSE06 against r²SCAN": {"on_each_member's_sign": {"agree": 2, "disagree": 0}, "on_each_pair's_order": {"agree": 1, "disagree": 0}, "mean_difference": 0.035, "mean_absolute_difference_as_percent_of_the_mean_size": 5.0, "mean_absolute_difference_in_changes_between_members_as_percent_of_their_mean_size": 8.9}, "PBEsol against r²SCAN": {"on_each_member's_sign": {"agree": 2, "disagree": 0}, "on_each_pair's_order": {"agree": 1, "disagree": 0}, "mean_difference": -0.135, "mean_absolute_difference_as_percent_of_the_mean_size": 19.3, "mean_absolute_difference_in_changes_between_members_as_percent_of_their_mean_size": 5.4}}}, {"quantity": "C 1s binding energy from the clean face's vacuum level, in eV", "methods_and_checks": ["Plane-wave PAW DFT in VASP 6.6.1, as the difference of total energies with and without a core hole, corrected on a surface for the hole's periodic images. Each functional takes the same structure, which r²SCAN+rVV10 in our DFT code relaxed, mostly from a learned potential's proposal. Each element's binding energies are tied to one measured line, so the functionals' agreement on their size shows little, and it's their changes between members that test them. The runs have a frozen core, and on our test molecules r²SCAN's 2p shifts of Al, Si, P and S were on average 6 to 7% larger than all-electron PySCF's, by up to 0.6 eV, and some metals' were off by as large a share or more. A small shift whose initial- and final-state parts nearly cancel can be off by a larger one. A member with unlike atoms of an element gives the sort that its note names. Unless the quantity names an element, that atom can be of another element from one member to the next, as the one that binds comes first. Outside metals each face has its own zero, its vacuum level, so a change of binding energy between faces includes that of their potentials, and spectra wouldn't show it as it stands. Members can differ in their site and coverage, and their own records have the known errors."], "members": [{"member": "bare β-Si₃N₄(0001)", "note": "1s of C in CH3, bonded to 3 H, and to Si of the surface; its sort is unchecked against measurements", "r²SCAN": 289.43, "HSE06": 289.44, "PBEsol": 289.49}, {"member": "β-Si₃N₄(0001) with 6.0 F and 6.0 NH per nm²", "note": "1s of C in CH3, bonded to 3 H, and to Si of the surface; its sort is unchecked against measurements", "r²SCAN": 289.82, "HSE06": 289.87, "PBEsol": 289.79}], "agreement": {"margin": 0.1, "all methods": {"on_each_member's_sign": {"agree": 2, "disagree": 0}, "on_each_pair's_order": {"agree": 1, "disagree": 0}}, "HSE06 against r²SCAN": {"on_each_member's_sign": {"agree": 2, "disagree": 0}, "on_each_pair's_order": {"agree": 1, "disagree": 0}, "mean_difference": 0.03, "mean_absolute_difference_as_percent_of_the_mean_size": 0.0, "mean_absolute_difference_in_changes_between_members_as_percent_of_their_mean_size": 10.3}, "PBEsol against r²SCAN": {"on_each_member's_sign": {"agree": 2, "disagree": 0}, "on_each_pair's_order": {"agree": 1, "disagree": 0}, "mean_difference": 0.015, "mean_absolute_difference_as_percent_of_the_mean_size": 0.0, "mean_absolute_difference_in_changes_between_members_as_percent_of_their_mean_size": 23.1}}}, {"quantity": "shift from free AlMe3's C bonded to 3 H and Al, in eV", "methods_and_checks": ["Plane-wave PAW DFT in VASP 6.6.1, as the difference of total energies with and without a core hole, corrected on a surface for the hole's periodic images. Each functional takes the same structure, which r²SCAN+rVV10 in our DFT code relaxed, mostly from a learned potential's proposal. Each element's binding energies are tied to one measured line, so the functionals' agreement on their size shows little, and it's their changes between members that test them. The runs have a frozen core, and on our test molecules r²SCAN's 2p shifts of Al, Si, P and S were on average 6 to 7% larger than all-electron PySCF's, by up to 0.6 eV, and some metals' were off by as large a share or more. A small shift whose initial- and final-state parts nearly cancel can be off by a larger one. A member with unlike atoms of an element gives the sort that its note names. Unless the quantity names an element, that atom can be of another element from one member to the next, as the one that binds comes first. Outside metals each face has its own zero, its vacuum level, so a change of binding energy between faces includes that of their potentials, and spectra wouldn't show it as it stands. Members can differ in their site and coverage, and their own records have the known errors."], "members": [{"member": "bare β-Si₃N₄(0001)", "note": "1s of C in CH3, bonded to 3 H, and to Si of the surface; counted from free AlMe3's C bonded to 3 H and Al; its sort is unchecked against measurements", "r²SCAN": -0.03, "HSE06": -0.04, "PBEsol": -0.05}, {"member": "β-Si₃N₄(0001) with 6.0 F and 6.0 NH per nm²", "note": "1s of C in CH3, bonded to 3 H, and to Si of the surface; counted from free AlMe3's C bonded to 3 H and Al; its sort is unchecked against measurements", "r²SCAN": 0.36, "HSE06": 0.39, "PBEsol": 0.25}], "agreement": {"margin": 0.1, "all methods": {"on_each_member's_sign": {"agree": 1, "disagree": 0, "too_close_to_tell": 1}, "on_each_pair's_order": {"agree": 1, "disagree": 0}}, "HSE06 against r²SCAN": {"on_each_member's_sign": {"agree": 1, "disagree": 0, "too_close_to_tell": 1}, "on_each_pair's_order": {"agree": 1, "disagree": 0}, "mean_difference": 0.01, "mean_absolute_difference_as_percent_of_the_mean_size": 10.3, "mean_absolute_difference_in_changes_between_members_as_percent_of_their_mean_size": 10.3}, "PBEsol against r²SCAN": {"on_each_member's_sign": {"agree": 1, "disagree": 0, "too_close_to_tell": 1}, "on_each_pair's_order": {"agree": 1, "disagree": 0}, "mean_difference": -0.065, "mean_absolute_difference_as_percent_of_the_mean_size": 33.3, "mean_absolute_difference_in_changes_between_members_as_percent_of_their_mean_size": 23.1}}}, {"quantity": "shift from the substrate's own line, of a surface atom that the species has changed, in eV", "methods_and_checks": ["Plane-wave PAW DFT in VASP 6.6.1, as the difference of total energies with and without a core hole, corrected on a surface for the hole's periodic images. Each functional takes the same structure, which r²SCAN+rVV10 in our DFT code relaxed, mostly from a learned potential's proposal. Each element's binding energies are tied to one measured line, so the functionals' agreement on their size shows little, and it's their changes between members that test them. The runs have a frozen core, and on our test molecules r²SCAN's 2p shifts of Al, Si, P and S were on average 6 to 7% larger than all-electron PySCF's, by up to 0.6 eV, and some metals' were off by as large a share or more. A small shift whose initial- and final-state parts nearly cancel can be off by a larger one. A member with unlike atoms of an element gives the sort that its note names. Unless the quantity names an element, that atom can be of another element from one member to the next, as the one that binds comes first. Outside metals each face has its own zero, its vacuum level, so a change of binding energy between faces includes that of their potentials, and spectra wouldn't show it as it stands. Members can differ in their site and coverage, and their own records have the known errors."], "members": [{"member": "bare β-Si₃N₄(0001)", "note": "2p3/2 of surface Si bonded to 3 N, and to C of the species; its sort is unchecked against measurements", "r²SCAN": 0.19, "HSE06": 0.22, "PBEsol": 0.21}, {"member": "β-Si₃N₄(0001) with 6.0 F and 6.0 NH per nm²", "note": "2p3/2 of surface Si bonded to 3 N, and to C of the species; its sort is unchecked against measurements", "r²SCAN": -0.16, "HSE06": -0.17, "PBEsol": -0.13}], "agreement": {"margin": 0.1, "all methods": {"on_each_member's_sign": {"agree": 2, "disagree": 0}, "on_each_pair's_order": {"agree": 1, "disagree": 0}}, "HSE06 against r²SCAN": {"on_each_member's_sign": {"agree": 2, "disagree": 0}, "on_each_pair's_order": {"agree": 1, "disagree": 0}, "mean_difference": 0.01, "mean_absolute_difference_as_percent_of_the_mean_size": 11.4, "mean_absolute_difference_in_changes_between_members_as_percent_of_their_mean_size": 11.4}, "PBEsol against r²SCAN": {"on_each_member's_sign": {"agree": 2, "disagree": 0}, "on_each_pair's_order": {"agree": 1, "disagree": 0}, "mean_difference": 0.025, "mean_absolute_difference_as_percent_of_the_mean_size": 14.3, "mean_absolute_difference_in_changes_between_members_as_percent_of_their_mean_size": 2.9}}}]}